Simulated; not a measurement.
{"formula": "C18H8F6N2", "space_group": "P2_1/c", "property": "spin–orbit splittings at the band edges", "method": {"name": "r²SCAN with spin–orbit coupling", "program": "dft", "known_error": "In our tests on 11 semiconductors with no atom heavier than tellurium, r²SCAN's split-off energies were typically 5% under the measured ones (in Carrier and Wei, arXiv:cond-mat/0403409), while its gaps are usually too narrow, and its spin splittings have had only one test against measurement (Sakano et al., arXiv:1205.3005)."}, "notes": ["The bands, and so the gap, were made self-consistent with spin–orbit coupling, with no atom moved.", "The crystal has an inversion, which with time reversal keeps every level twofold, so no band's spins are split.", "Coordinates of k are in the reciprocal axes of the conventional cell.", "The remaining notes are on the crystal's structure and ground state.", "In a crystal of molecules, the gap in r²SCAN+rVV10 was typically 35 to 45% narrower than by G₀W₀ in our tests."], "values": {"r²SCAN_gap_without_the_coupling_eV": 2.4, "r²SCAN_gap_with_the_coupling_eV": 2.4, "valence_top_at": "zone-boundary point k = (0, 0.5, 0.5)", "conduction_bottom_at": "near k = (0.04, 0.03, 0.39)", "valence_spin_splitting_meV": 0, "valence_spin_splitting_coefficient_α_eV_Å": 0, "conduction_spin_splitting_meV": 0, "conduction_spin_splitting_coefficient_α_eV_Å": 0}, "structure": {"cell": {"a": 7.763, "b": 11.68, "c": 8.821, "beta": 117.58}, "sites": [["C", "4e", 0.0882, 0.0205, 0.0587], ["C", "4e", 0.1348, 0.5735, 0.8298], ["C", "4e", 0.1641, 0.0201, 0.2459], ["C", "4e", 0.1928, 0.6767, 0.0947], ["C", "4e", 0.2193, 0.0672, 0.0038], ["C", "4e", 0.2138, 0.5723, 0.0067], ["C", "4e", 0.2738, 0.1132, 0.3421], ["C", "4e", 0.3212, 0.0208, 0.6024], ["C", "4e", 0.3497, 0.1138, 0.5185], ["H", "4e", 0.0554, 0.6479, 0.759], ["H", "4e", 0.2981, 0.1863, 0.2787], ["H", "4e", 0.3812, 0.0207, 0.7404], ["H", "4e", 0.4322, 0.1871, 0.5902], ["N", "4e", 0.3354, 0.1058, 0.9711], ["F", "4e", 0.0221, 0.7309, 1.0007], ["F", "4e", 0.2029, 0.6535, 0.2478], ["F", "4e", 0.3332, 0.7551, 0.1225]], "relaxed_in": "r²SCAN+rVV10", "starting_structure": "a measured one from the Crystallography Open Database"}, "ground_state": {"method": "r²SCAN+rVV10", "program": "dft", "energy_above_hull_meV_per_atom": 329, "magnetic_order": "none"}, "notes_on_the_results": {"notes": ["Without the coupling, neither edge is a threefold level that lies clear of the other bands, so no split-off energy is given.", "The remaining notes are on the crystal's structure and ground state.", "Its volume ends 7% smaller than in the measured structure from which it began. The calculation leaves out thermal and zero-point expansion."]}, "run_times": {"this_property": ["r²SCAN single point, 2 runs (68 atoms): 15 s (20 k-points) and 15 s (60 k-points) on 16 vCPUs.", "r²SCAN single point with band energies, 3 runs (68 atoms, 20 k-points): from 13 s (bands at 17 k-points) to 73 s (bands at 70 k-points) on 16 vCPUs (Intel Xeon), summing to 2.1 min.", "r²SCAN+SOC single point with band energies (68 atoms, 20 k-points, with a search for the band edges over many further k-points): 43 s on 16 vCPUs (Intel Xeon).", "Together these used 54 vCPU-minutes."]}}